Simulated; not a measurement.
{"formula": "Ag2Te2S", "space_group": "C2/m", "property": "surface energy and work function", "of": {"face": "(0 1 0)", "termination": "Ag2Te2S, with Ag2Te2S at 2.13 Å beneath it as cut"}, "method": {"name": "r²SCAN+rVV10 on a slab", "program": "dft"}, "notes": ["The cut breaks 6.4 Ag–Te (2.88 to 2.90 Å) and 3.2 Ag–S (2.50 Å) bonds per nm², for the two new faces together.", "The slab is bare and stoichiometric. A learned potential (PET-OMat) chose its cut and starting positions, from which r²SCAN+rVV10 relaxed it.", "The values leave out spin–orbit coupling."], "caution": "Some of these results are doubtful; see the notes after them.", "structure": {"cell": {"a": 17.486, "b": 4.257, "c": 7.186, "beta": 90.81}, "sites": [["Ag", "4i", 0.0667, 0, 0.1145], ["Ag", "4i", 0.3352, 0, 0.3199], ["Te", "4i", 0.0525, 0, 0.6458], ["Te", "4i", 0.2753, 0, 0.6987], ["S", "4i", 0.3653, 0, 0.9591]], "relaxed_in": "r²SCAN+rVV10", "starting_structure": "a calculated one from the Alexandria database", "slab": {"atoms": 50, "thickness_A": 10.6, "surface_cell": {"a": 7.19, "b": 17.49, "gamma": 90.8}}}, "values": {"surface_energy_J_per_m2": null, "work_function_eV": null}, "ground_state": {"method": "r²SCAN+rVV10", "program": "dft", "energy_above_hull_meV_per_atom": 72, "magnetic_order": "none"}, "notes_on_the_results": {"notes": ["More than 3.5 Å below the face, neighbouring atoms move 1.2 Å against each other as the slab relaxes, so it may no longer be a piece of this crystal. So its figures are unreliable, and none is given as a value."], "on_the_method": {"known_error": "None applies, since it gives no value."}}, "run_times": {"this_property": ["The learned potential PET-OMat, first guess at the structure, which DFT may not use (10 atoms): 9 s on 4 vCPUs (Intel Xeon).", "The learned potential PET-OMat, screening and relaxations of candidate slabs, 3 runs (at most 112 atoms): from 75 s (1 face) to 6.2 min (14 faces) on 16 vCPUs (AMD EPYC), summing to 9.3 min.", "r²SCAN+rVV10 relaxation in a fixed cell, 3 runs (cell with vacuum): from 56 s (20 atoms, 45 k-points, 7 steps) to 7.1 min (50 atoms, 18 k-points, 14 steps) on 16 vCPUs, summing to 9.6 min.", "r²SCAN+rVV10 single point (20 atoms, 91 k-points, cell with vacuum): 4 s on one H100 GPU.", "r²SCAN+rVV10 single point, 5 runs: from 28 s (10 atoms, 910 k-points) to 2.0 min (20 atoms, 448 k-points) on 16 vCPUs, summing to 6.3 min.", "Together these used 6.7 vCPU-hours and 4 s of an H100.", "These runs were for 3 cuts of its faces together."]}}